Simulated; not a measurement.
{"material": "amorphous SiO₂/largely crystalline HfO₂ with an oxide layer of 75% Rb and 25% Ta", "family": "dipole layers between amorphous silica and largely crystalline hafnia", "design": {"dopant": "Ta", "codopant": "Rb", "share": 75}, "added_cations_1e14_per_cm2": {"Rb": 5.44, "Ta": 1.81}, "method": "Learned potentials made this structure. NEP89 quenched the two films, and PET-MAD relaxed them, and then, with every mass set to 25 u, melted the middle of the stack at 5000 K, held it at 3200 K for 4.5 ps, cooled it to 1400 K in 9 ps and then to 100 K, and relaxed it. r²SCAN at 500 eV (PAW, Γ point, dipole correction) then relaxed it for up to 12 steps, towards 0.12 eV/Å. Atoms tagged 0 stayed where the potentials put them, and those tagged 2 moved as one body. The undoped stacks' and crystalline oxides' values were calculated beforehand in the DFT code, with the same PAW files. A threshold shift is the vacuum step of a blank, which is the same stack with a layer of HfO₂, less this stack's.", "check_against_measurements": "This method missed its check: for six elements, differences between mean shifts were 0.32 V off, where 0.25 was allowed and predicting no change gives 0.44. That supports a large change's direction, and not its size. The other quantities are unchecked. No measured shift was compared for Rb.", "limits": "There is no silicon channel, gate metal or fixed charge, and the layer was put at the interface by hand. The potentials have no explicit long-range electrostatics. PET-MAD's energies favour large dipoles more than r²SCAN's do, so it probably exaggerates differences between layers. The slab's free faces can set its gap. The melt's height is fixed by an assumed volume for each oxide, which the added thickness mostly repeats.", "note": "This is one small glass. Its step scatters from glass to glass by 0.6 to 1.2 V, depending on the layer, so only the mean of many is a prediction. A state's shares are as the DFT code divides it among the atoms, and another division would give other shares.", "zero_of_the_shifts": "The blank only adds HfO₂ to HfO₂, which should shift nothing, yet its vacuum step lies 0.26 ± 0.05 V from that of the stack with no layer, for an unknown cause. So the zero of these shifts is unsure by about that much, and those from the blank were mostly more negative than the measured ones.", "threshold_shift_of_all_cells_V": {"mean": -1.514, "standard_error": 0.102, "cells": 122, "mean_from_the_stack_with_no_layer": -1.242}, "r2SCAN": {"vacuum_step_hafnia_less_silica_eV": 1.395, "slab_gap_eV": 3.027, "highest_filled_state_shares": {"O": 0.95, "Si": 0.0, "Hf": 0.05, "Ta": 0.0, "Rb": 0.0}, "lowest_empty_state_shares": {"O": 0.69, "Si": 0.28, "Hf": 0.0, "Ta": 0.0, "Rb": 0.03}, "threshold_shift_V": -1.849, "largest_force_left_eV_per_angstrom": 0.079, "dopants": {"Rb": {"effective_coordination_number": 5.48, "oxygen_bond_angstrom": 2.907, "share_of_its_oxygens_on_Si": 0.67, "share_of_its_oxygens_on_Hf": 0.44}, "Ta": {"effective_coordination_number": 4.5, "oxygen_bond_angstrom": 1.925, "share_of_its_oxygens_on_Si": 0.11, "share_of_its_oxygens_on_Hf": 0.89}}, "Si_O_Si_bridges": 44, "oxygens_on_one_Si": 8, "O_O_bonds": 0}, "structure_from_the_learned_potentials": {"cell_angstrom": [10.5, 10.5, 30.0], "elements": "O O Si Si Si O O O Si O O Si O O Si O Si O Si Si O O O O O Si O Si O O O O Si O Si Si O O Si O O O O Si O O O O O O Si O O Si O O O O O O Si O Si O Si Si O O O Si Si O O O O O O O Hf O O Hf O Hf O Hf Hf O Hf O Hf Hf O O Hf O O O Hf O O O O O O Hf O O Hf O O Hf O O Hf O Hf O Hf O Hf Hf Hf O Hf O Hf O O O Hf O O O O O O O O O Hf O O Hf Ta O O O Rb O Ta Rb O O O O Rb Rb Rb Rb", "tags": "1110001110011001101110100001111000000010001001111010111100111110101110002211112111212211122112112221222112211121111121111221221112121211221111121111111111111111", "positions_angstrom": [[4.037, 9.183, 10.484], [9.589, 0.749, 10.74], [0.98, 6.531, 11.069], [5.177, 0.056, 7.02], [10.236, 8.836, 7.405], [8.065, 0.122, 8.719], [3.05, 3.7, 12.24], [1.557, 0.423, 10.826], [6.191, 1.154, 12.842], [1.141, 4.42, 7.799], [4.697, 5.555, 5.839], [1.585, 3.521, 11.539], [1.173, 2.253, 16.781], [2.021, 5.082, 5.434], [1.091, 3.98, 6.233], [2.244, 7.374, 11.605], [1.171, 3.858, 17.185], [6.965, 6.523, 6.982], [9.067, 10.03, 9.83], [4.838, 4.911, 9.598], [1.059, 6.394, 9.46], [5.476, 10.496, 8.582], [8.21, 6.687, 9.435], [4.266, 1.364, 6.62], [8.49, 2.088, 6.99], [3.159, 6.142, 5.965], [2.283, 10.496, 5.649], [4.875, 0.044, 10.137], [0.907, 4.985, 11.624], [1.732, 2.882, 10.048], [5.384, 6.268, 10.272], [9.384, 10.019, 6.61], [2.674, 8.983, 6.163], [4.204, 9.258, 6.74], [2.622, 1.268, 6.633], [8.585, 3.684, 6.646], [8.774, 4.814, 7.826], [2.877, 6.382, 7.552], [2.308, 1.375, 9.761], [6.706, 0.15, 6.413], [2.934, 7.616, 5.281], [1.292, 8.655, 6.994], [7.694, 1.584, 12.891], [8.154, 0.487, 7.141], [1.854, 2.555, 6.054], [8.294, 8.959, 10.784], [3.231, 4.899, 9.569], [10.496, 4.68, 16.488], [5.244, 3.688, 10.581], [9.471, 7.399, 7.213], [4.675, 3.721, 12.112], [7.084, 4.106, 6.055], [7.35, 6.786, 11.927], [0.322, 0.805, 11.864], [5.896, 0.369, 11.368], [4.812, 7.637, 12.437], [10.009, 3.853, 5.8], [5.543, 4.683, 8.203], [3.04, 9.461, 13.047], [9.986, 7.095, 11.456], [8.48, 7.356, 10.877], [5.339, 5.118, 12.682], [3.486, 8.522, 11.91], [2.164, 1.002, 8.192], [5.73, 6.486, 11.844], [2.068, 5.464, 8.615], [0.13, 10.478, 13.159], [3.872, 1.332, 10.118], [5.65, 0.398, 14.187], [8.352, 6.4, 7.845], [6.032, 5.204, 6.729], [10.206, 9.215, 8.986], [9.442, 3.246, 23.075], [1.936, 10.107, 22.456], [3.599, 0.712, 16.599], [5.994, 7.704, 19.327], [2.705, 10.216, 19.101], [3.064, 8.033, 20.992], [3.378, 8.507, 22.904], [8.493, 9.231, 18.576], [6.933, 2.07, 22.974], [10.402, 8.666, 18.108], [10.02, 8.59, 24.719], [6.02, 3.382, 21.904], [1.966, 1.512, 24.381], [3.147, 1.47, 22.718], [5.619, 0.618, 16.194], [5.156, 5.443, 21.693], [8.44, 0.816, 19.132], [4.196, 3.289, 22.87], [8.753, 1.328, 22.87], [0.751, 0.069, 20.799], [0.052, 0.334, 18.818], [6.877, 4.663, 23.615], [5.951, 10.297, 21.942], [7.934, 5.449, 18.831], [9.833, 6.94, 22.833], [7.279, 7.654, 24.646], [6.004, 6.527, 23.694], [3.443, 2.523, 18.737], [9.947, 10.082, 22.579], [1.571, 3.462, 22.581], [2.047, 8.558, 24.534], [9.896, 1.71, 20.938], [0.547, 8.627, 20.212], [0.693, 6.833, 24.294], [1.79, 6.722, 22.596], [2.024, 1.643, 20.97], [6.625, 6.0, 20.295], [2.524, 4.874, 20.75], [1.959, 4.938, 24.604], [6.967, 3.71, 17.901], [9.76, 7.734, 16.477], [1.244, 9.698, 16.808], [4.909, 1.353, 19.388], [7.236, 7.167, 16.808], [8.786, 5.15, 22.835], [2.8, 6.728, 18.874], [0.67, 3.402, 20.743], [8.519, 2.517, 18.193], [1.278, 6.693, 20.4], [3.09, 5.083, 22.895], [0.578, 3.295, 24.275], [7.774, 4.631, 16.335], [8.449, 8.45, 23.241], [9.962, 1.33, 24.562], [4.008, 8.439, 19.229], [10.371, 5.157, 21.134], [5.91, 2.512, 16.604], [7.446, 10.244, 23.238], [3.375, 4.61, 18.844], [9.983, 5.121, 24.616], [6.185, 2.841, 19.762], [5.463, 8.298, 22.457], [7.517, 6.902, 22.066], [5.305, 5.034, 18.704], [4.008, 6.674, 23.956], [4.374, 10.431, 23.142], [5.006, 9.91, 20.178], [4.894, 9.005, 17.349], [9.045, 5.962, 17.195], [4.864, 1.563, 21.372], [1.057, 3.855, 18.833], [0.754, 10.18, 24.168], [6.792, 8.703, 17.637], [7.642, 0.453, 20.868], [5.166, 2.462, 12.909], [7.198, 9.848, 16.164], [2.701, 1.3, 14.067], [10.487, 6.716, 18.724], [2.031, 0.676, 17.587], [1.202, 8.14, 14.497], [0.602, 2.44, 12.272], [2.64, 4.535, 16.958], [6.473, 0.496, 18.276], [7.659, 4.436, 21.217], [5.142, 5.69, 15.628], [8.226, 3.154, 10.682], [8.283, 9.218, 13.84], [9.162, 2.471, 15.073]]}, "structure_after_r2SCAN": {"cell_angstrom": [10.5, 10.5, 30.0], "elements": "O O Si Si Si O O O Si O O Si O O Si O Si O Si Si O O O O O Si O Si O O O O Si O Si Si O O Si O O O O Si O O O O O O Si O O Si O O O O O O Si O Si O Si Si O O O Si Si O O O O O O O Hf O O Hf O Hf O Hf Hf O Hf O Hf Hf O O Hf O O O Hf O O O O O O Hf O O Hf O O Hf O O Hf O Hf O Hf O Hf Hf Hf O Hf O Hf O O O Hf O O O O O O O O O Hf O O Hf Ta O O O Rb O Ta Rb O O O O Rb Rb Rb Rb", "tags": "1110001110011001101110100001111000000010001001111010111100111110101110002211112111212211122112112221222112211121111121111221221112121211221111121111111111111111", "positions_angstrom": [[4.082, 9.109, 10.443], [9.622, 0.759, 10.728], [0.994, 6.492, 11.079], [5.177, 0.056, 7.02], [10.236, 8.836, 7.405], [8.065, 0.122, 8.719], [3.118, 3.634, 12.273], [1.562, 0.372, 10.793], [6.309, 1.053, 12.827], [1.141, 4.42, 7.799], [4.697, 5.555, 5.839], [1.655, 3.471, 11.574], [1.454, 1.634, 16.801], [2.021, 5.082, 5.434], [1.091, 3.98, 6.233], [2.251, 7.354, 11.588], [1.451, 3.236, 17.215], [6.965, 6.523, 6.982], [9.075, 10.044, 9.837], [4.843, 4.854, 9.612], [1.051, 6.371, 9.465], [5.476, 10.496, 8.582], [8.204, 6.686, 9.426], [4.266, 1.364, 6.62], [8.49, 2.088, 6.99], [3.159, 6.142, 5.965], [2.283, 10.496, 5.649], [4.902, -0.004, 10.148], [0.975, 4.942, 11.627], [1.786, 2.857, 10.068], [5.402, 6.197, 10.293], [9.384, 10.019, 6.61], [2.674, 8.983, 6.163], [4.204, 9.258, 6.74], [2.622, 1.268, 6.633], [8.585, 3.684, 6.646], [8.774, 4.814, 7.826], [2.877, 6.382, 7.552], [2.33, 1.342, 9.771], [6.706, 0.15, 6.413], [2.934, 7.616, 5.281], [1.292, 8.655, 6.994], [7.793, 1.544, 12.807], [8.154, 0.487, 7.141], [1.854, 2.555, 6.054], [8.325, 8.945, 10.779], [3.235, 4.88, 9.55], [10.772, 4.057, 16.521], [5.24, 3.612, 10.568], [9.471, 7.399, 7.213], [4.744, 3.618, 12.128], [7.084, 4.106, 6.055], [7.359, 6.761, 11.914], [0.359, 0.761, 11.863], [5.946, 0.297, 11.348], [4.795, 7.556, 12.434], [10.009, 3.853, 5.8], [5.543, 4.683, 8.203], [3.087, 9.487, 12.974], [9.981, 7.022, 11.45], [8.487, 7.342, 10.87], [5.419, 5.025, 12.681], [3.514, 8.488, 11.885], [2.164, 1.002, 8.192], [5.742, 6.422, 11.863], [2.068, 5.464, 8.615], [0.165, 10.394, 13.13], [3.887, 1.271, 10.134], [5.888, 0.192, 14.133], [8.352, 6.4, 7.845], [6.032, 5.204, 6.729], [10.206, 9.215, 8.986], [9.79, 2.609, 23.102], [2.285, 9.47, 22.483], [3.852, 0.124, 16.51], [6.319, 7.074, 19.306], [3.135, 9.64, 19.114], [3.404, 7.407, 21.012], [3.727, 7.87, 22.932], [8.808, 8.702, 18.504], [7.287, 1.434, 22.969], [10.734, 8.066, 18.132], [10.369, 7.954, 24.746], [6.361, 2.745, 21.922], [2.315, 0.875, 24.408], [3.496, 0.834, 22.745], [5.862, 0.126, 16.182], [5.499, 4.829, 21.737], [8.778, 0.232, 19.165], [4.544, 2.652, 22.898], [9.102, 0.691, 22.897], [1.079, -0.556, 20.85], [0.413, -0.254, 18.858], [7.226, 4.026, 23.642], [6.296, 9.658, 21.975], [8.231, 4.869, 18.856], [10.181, 6.304, 22.861], [7.628, 7.017, 24.673], [6.352, 5.89, 23.721], [3.743, 1.849, 18.708], [10.296, 9.445, 22.606], [1.92, 2.826, 22.608], [2.396, 7.922, 24.562], [10.214, 1.088, 20.961], [0.924, 8.02, 20.206], [1.042, 6.196, 24.322], [2.139, 6.086, 22.623], [2.355, 1.009, 20.992], [6.96, 5.417, 20.369], [2.862, 4.219, 20.757], [2.308, 4.301, 24.631], [7.264, 3.145, 17.962], [10.126, 7.138, 16.49], [1.608, 9.068, 16.9], [5.214, 0.696, 19.431], [7.57, 6.631, 16.81], [9.135, 4.514, 22.863], [3.125, 6.078, 18.89], [1.01, 2.773, 20.784], [8.816, 1.911, 18.194], [1.609, 6.062, 20.423], [3.439, 4.446, 22.922], [0.927, 2.658, 24.302], [8.049, 4.073, 16.376], [8.798, 7.813, 23.268], [10.311, 0.693, 24.59], [4.338, 7.802, 19.25], [10.723, 4.527, 21.167], [6.193, 1.982, 16.624], [7.795, 9.607, 23.266], [3.677, 3.966, 18.849], [10.332, 4.484, 24.643], [6.489, 2.207, 19.783], [5.812, 7.662, 22.484], [7.874, 6.291, 22.077], [5.595, 4.392, 18.716], [4.357, 6.037, 23.983], [4.723, 9.794, 23.17], [5.388, 9.256, 20.195], [5.156, 8.384, 17.376], [9.352, 5.387, 17.226], [5.198, 0.917, 21.401], [1.372, 3.24, 18.856], [1.103, 9.543, 24.196], [7.068, 8.154, 17.634], [7.968, -0.184, 20.876], [5.248, 2.352, 12.914], [7.351, 9.266, 16.075], [2.835, 1.272, 14.223], [10.776, 6.112, 18.762], [2.374, 0.093, 17.642], [1.345, 7.999, 14.474], [0.67, 2.385, 12.291], [2.928, 3.889, 16.95], [6.762, -0.094, 18.249], [7.987, 3.821, 21.222], [5.419, 5.145, 15.761], [8.438, 3.352, 11.008], [8.412, 9.01, 13.766], [9.326, 1.926, 15.191]]}, "run_times": ["melt and quench of 2 cells with the learned potential PET-MAD, 64 runs (160 atoms): 2,483 to 6,581 s each on 4 vCPUs (AMD EPYC, Intel Xeon).", "r²SCAN relaxation, 122 runs (160 atoms): 119 to 1,539 s each on 16 vCPUs (AMD EPYC, Intel Xeon).", "HSE06 single point, 3 runs (160 atoms): 380 to 467 s each on 16 vCPUs (AMD EPYC)."]}